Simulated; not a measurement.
{"formula": "K2CuCoCl6", "space_group": "P-1", "property": "orbital make-up of the electronic states", "method": {"name": "r²SCAN+U (U = 2.3 eV on Co), with Löwdin's projections of the states", "program": "our DFT code", "known_error": "In our tests on eleven compounds of Cr to Ni, VASP's U, which acts on other orbitals than our DFT code's, gave the d states 1 to 9 points more of the valence edge, in one made the lowest empty state another band's, and moved the d states' centre up by up to 0.4 eV and the anion's p down by up to 0.6 in the five where those were compared, while another choice of orbitals often changes a share by 10 to 60% of itself."}, "notes": ["Our DFT code projects the states on free atoms' orbitals, made orthogonal by Löwdin's method, and our own script averages over energy, so counts and shares are approximate.", "A shell's centre is the mean energy of the middle 80% of its filled states, over all its element's atoms, and its marks are the means around their 10% and 90% points. Its count includes its share of the bonds, so a formally empty shell has one too.", "Energies are from the valence-band top, and states are counted down to −12 eV, or −17 for K 3p and Cl 3p. A shell may have gaps between its marks, so its centre is a mean and needn't be a level. Weight in a distant band can pull a mark far out, and the centre too.", "The U lowers the filled states of the shell that it acts on and raises the empty ones, so these figures depend on its size.", "The shares of the highest filled and the lowest empty state are means over any states that are degenerate with them. Those within 0.3 eV can differ, since a flatter band nearby can outweigh that state.", "The rest of the states lies in shells that aren't named, such as most elements' outer s, or in no orbital, as between the atoms. Most metals' empty p shells aren't projected on, so their neighbours' counts and shares take in part of that weight.", "The remaining notes are on the crystal's structure and ground state.", "The crystal's structure is within 0.1 Å of space group I4/m.", "r²SCAN binds monovalent Cu in halides too weakly against divalent Cu and the metal, by 0.3 to 0.5 eV for each Cu atom in our tests against measurement. So it makes the real CuCl, CuBr and CuI unstable, and halides with less Cu too stable.", "r²SCAN+U can choose the wrong magnetic order, or give one to a crystal that really has none.", "With a U, an order of the d orbitals can distort a crystal far more than it really does."], "caution": "The crystal's structure or ground state is in some doubt; see the notes after the results.", "structure": {"cell": {"a": 6.616, "b": 6.646, "c": 7.055, "alpha": 117.95, "beta": 117.57, "gamma": 90.15}, "sites": [["K", "2i", 0.2499, 0.7495, 0.5001], ["Cu", "1a", 0, 0, 0], ["Co", "1e", 0.5, 0.5, 0], ["Cl", "2i", 0.1827, 0.7063, 0.9952], ["Cl", "2i", 0.2773, 0.2743, 0.5541], ["Cl", "2i", 0.2944, 0.1855, 0.0018]], "relaxed_in": "r²SCAN+U (U = 2.3 eV on Co)", "starting_structure": "a calculated one from the Alexandria database"}, "values": {"filled_shells": {"K 3p": {"electrons_per_atom": 6.0, "centre_eV": -11.67, "lower_mark_eV": -11.7, "upper_mark_eV": -11.6}, "Cu 3d": {"electrons_per_atom": 9.4, "centre_eV": -1.84, "lower_mark_eV": -3.6, "upper_mark_eV": -0.5}, "Co 3d": {"electrons_per_atom": 7.2, "centre_eV": -3.11, "lower_mark_eV": -4.9, "upper_mark_eV": -0.7}, "Cl 3p": {"electrons_per_atom": 5.6, "centre_eV": -1.82, "lower_mark_eV": -4.0, "upper_mark_eV": -0.5}}, "shares_within_0.3_eV_of_the_valence_band_top_percent": {"Cl 3p": 67, "Cu 3d": 19, "Co 3d": 12, "the rest": 2}, "shares_within_0.3_eV_of_the_conduction_band_bottom_percent": {"Cu 3d": 49, "Cl 3p": 44, "Co 3d": 2, "the rest": 4}, "shares_of_the_highest_filled_state_percent": {"Cl 3p": 71, "Cu 3d": 13, "Co 3d": 13, "the rest": 3}, "shares_of_the_lowest_empty_state_percent": {"Cu 3d": 55, "Cl 3p": 41, "the rest": 4}}, "ground_state": {"method": "r²SCAN+U", "program": "our DFT code", "energy_above_hull_meV_per_atom": 23, "magnetic_order": "antiferromagnetic"}, "notes_on_the_results": {"notes": ["The highest energy at which K 3p holds most of the states is −11.61 eV, and the next band begins 6.20 eV above that.", "The remaining notes are on the crystal's structure and ground state.", "The crystal's relaxation began in space group I4/m with 10 atoms in the primitive cell, and didn't keep that symmetry.", "The electrons with a U may settle in several states, and this is the lowest that a search found in this cell.", "The crystal has moments on Cu, which has no U, and in our tests on such compounds the gap in r²SCAN+U was typically a third of HSE06's."]}, "run_times": {"this_property": ["Our DFT code, r²SCAN+U single point with density of states (20 atoms, 48 k-points, 486-point k-mesh for the density of states, spin-polarised): 7.6 min on 16 vCPUs (Intel Xeon)."]}}